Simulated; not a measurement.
{"formula": "Mg14CuAl", "space_group": "P-6m2", "property": "Bader charges", "method": {"name": "r²SCAN, with Bader's analysis of the density", "program": "our DFT code", "known_error": "In our tests on over 100 crystals, our DFT code's and VASP's mean charges of an element differed by 0.01 e in the median, and by about 0.3 e at most, in perchlorates, where our DFT code's match a calculation with all the electrons."}, "notes": ["A Bader charge is not an oxidation state: in a salt it's usually smaller, and in an alloy it also counts how the atoms share the space.", "Our own script averages the atoms' charges, and gives any maximum of the density on a bond between two like atoms of a non-metal or metalloid to those atoms.", "Electrons between the atoms, as in an electride, count as an atom's unless the density has a maximum there."], "caution": "Some of these results are doubtful; see the notes after them.", "values": {"mean_charges_e": {"Mg": null, "Cu": -2.84, "Al": -3.6}, "mean_basin_volumes_Å3": {"Mg": 11.7, "Cu": 43.0, "Al": 54.7}, "electrons_outside_the_atoms_per_formula_unit": null}, "structure": {"cell": {"a": 6.229, "c": 10}, "sites": [["Mg", "2g", 0, 0, 0.2517], ["Mg", "3j", 0.8348, 0.1652, 0], ["Mg", "3k", 0.8328, 0.1672, 0.5], ["Mg", "6n", 0.4957, 0.5043, 0.2447], ["Cu", "1c", "1/3", "2/3", 0], ["Al", "1d", "1/3", "2/3", 0.5]], "relaxed_in": "r²SCAN", "starting_structure": "a calculated one from the Alexandria database"}, "ground_state": {"method": "r²SCAN", "program": "our DFT code", "energy_above_hull_meV_per_atom": 68, "magnetic_order": "none"}, "notes_on_the_results": {"notes": ["The density has maxima away from the nuclei, whose 7.86 electrons per formula unit belong to no atom.", "Some are so faint that a small change of the density could remove them. Mg has +1.02 e with them and about +0.61 without, so its charge is not settled.", "The basins leave out 22% of the cell, where the density is under 0.001 electrons per bohr³ or belongs to no atom."]}, "run_times": {"this_property": ["Our DFT code, r²SCAN single point with Bader charges (16 atoms, 847 k-points): 27 s on 16 vCPUs (Intel Xeon)."]}}